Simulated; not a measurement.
{"formula": "K2CeBiS4", "space_group": "P2/m", "property": "refractive index and optical absorption", "method": {"name": "r²SCAN+rVV10 by independent particles, moved to HSE06's gap, without excitons, local fields, phonons or spin–orbit coupling", "program": "dft", "known_error": "In our test on PbTe, whose gap spin–orbit coupling nearly closes, this method falsely made it a solar cell of 28% efficiency."}, "notes": ["Spin–orbit coupling, which is left out, splits a partly filled f shell, and may change the gap and this spectrum markedly.", "The onsets share the error of HSE06's gap. We have no test on such magnets, and in our tests on 44 magnetic insulators of 3d metals HSE06 missed the measured gap by 0.7 eV on average.", "Coordinates of k are in the reciprocal axes of the conventional cell.", "The remaining notes are on the crystal's structure and ground state.", "r²SCAN leaves the 4f electron of trivalent Ce at the Fermi level, which can make an insulator a metal. A partly filled 4f shell has several states in r²SCAN, and a calculation can end in one that is up to 0.1 eV per atom above the lowest.", "The ground state's two gaps alone don't show whether spin–orbit coupling has inverted the bands.", "Beside the open 4f shell of trivalent Ce, Eu or Yb, the gap in r²SCAN+rVV10 usually opens at the 4f levels, and was 4 to 8 times too narrow in our tests on five oxides.", "With spin–orbit coupling a gap in r²SCAN+rVV10 is usually too narrow, unless the bands are inverted, so it needn't be nearer the real one than the gap without.", "r²SCAN+rVV10 can choose the wrong magnetic order, or give one to a crystal that really has none."], "caution": "Some of these results are doubtful; see the notes after them.", "structure": {"cell": {"a": 7.215, "b": 4.167, "c": 7.671, "beta": 108.25}, "sites": [["K", "1a", 0, 0, 0], ["K", "1e", 0.5, 0.5, 0], ["Ce", "1f", 0, 0.5, 0.5], ["Bi", "1g", 0.5, 0, 0.5], ["S", "2m", 0.239, 0, 0.7116], ["S", "2n", 0.2637, 0.5, 0.2875]], "relaxed_in": "r²SCAN+rVV10", "starting_structure": "a calculated one from the Alexandria database"}, "values": {"refractive_index_at_long_wavelengths": 2.21, "electronic_permittivity": 4.88, "refractive_index_at_589_nm": 2.29, "refractive_index_at_589_nm_by_polarisation": {"perpendicular to the ab plane": 2.17, "along a": 2.33, "along b": 2.36}, "birefringence_at_long_wavelengths": 0.156, "birefringence_at_589_nm": 0.186, "abbe_number": 20, "onset_of_direct_absorption_at_1_per_μm_eV": 2.97, "onset_above_band_gap_eV": 0.22, "onset_of_direct_absorption_at_10_per_μm_eV": 5.18, "direct_absorption_at_589_nm_per_μm": 0, "efficiency_of_an_ideal_solar_cell_0.5_μm_thick_by_direct_absorption_percent": 3.6}, "ground_state": {"method": "r²SCAN+rVV10", "program": "dft", "energy_above_hull_meV_per_atom": 1, "magnetic_order": "ferromagnetic", "kind_of_order_is_decided_in_this_method": false}, "notes_on_the_results": {"notes": ["Spin–orbit coupling takes much of r²SCAN+rVV10's gap, so this spectrum, which lacks it, may be far from the real one.", "Every transition is moved up by 2.06 eV, which makes the least direct gap 2.84 eV, as in HSE06. The band gap in HSE06 is 2.75 eV, and without a phonon or the flip of a spin nothing is absorbed between the two.", "The transition across r²SCAN+rVV10's least direct gap, at the zone-boundary point k = (0, 0, 0.5), is forbidden or nearly so: its Kane energy 2|p|²/m is under 0.01 eV. The first transition at that point whose mean Kane energy is 1 eV or more lies 2.28 eV higher.", "Some polarisation reaches 1 per μm at 2.91 eV, but from 4.47 to 4.62 eV none does, and only at 4.95 eV do they all. The first polarisation lies nearly perpendicular to the bc plane and the last at 14° from c, 70° apart. In between, the strongest absorption falls back to 0.61 per μm, at 4.59 eV.", "Up to 10 eV, the mean ε₂, smoothed by 0.1 eV, has peaks of 0.21 at 3.1 eV, 12 at 6.3 eV and 5.7 at 9.1 eV.", "Sunlight (AM1.5G) offers 3.5 mA/cm² above the band gap of 2.75 eV, of which a film 500 nm thick on a mirror, with no reflection at its front, absorbs 1.6 by direct transitions. With only the radiative loss of a perfect absorber with that gap, a film's efficiency would be 3.6%. That is as uncertain as the absorption near the edge.", "The shift exceeds the gap that it corrects, so the strength of the absorption near the edge is uncertain. Where that absorption is strong, the index is uncertain too, even at long wavelengths. In a magnet one shift for all transitions is crude, and those within an ion's own shell, which colour many such crystals, are missing. With Bi, spin–orbit coupling could lower the edge by anything from almost nothing to about 1.2 eV, and no value from this spectrum is corrected for that. If p, d or f levels of Bi form a band edge, spin–orbit coupling mixes them, which can brighten a weak or forbidden transition, though not one that parity forbids, and can shrink the spread between polarisations. r²SCAN+rVV10 misplaces the f levels of Ce, so the transitions from or to them are unreliable.", "A weaker band lies below the main absorption, and the onset at 1 per μm may be either's.", "The remaining notes are on the crystal's structure and ground state.", "The magnetic order is undecided, since the lowest states are too close to rank with confidence.", "The gap depends on the order: in r²SCAN+rVV10 and on the same k-points, another state, with opposed spins and no net moment, has a gap that is 0.05 eV wider."]}, "run_times": {"this_property": ["HSE06 single point with band energies, with its SCF unconverged (8 atoms, 45 k-points, bands at 9 k-points, spin-polarised): 33 s on 16 vCPUs (Intel Xeon).", "HSE06 single point with band energies (8 atoms, 45 k-points, bands at 9 k-points, spin-polarised): 4.4 min on 16 vCPUs (Intel Xeon).", "r²SCAN+rVV10 single point with independent-particle optics, 2 runs (8 atoms, 288 k-points, spin-polarised): 80 s (1 k-point for the optics, 25 empty bands) and 4.6 min (52 empty bands, k·p interpolation between the k-points) on 16 vCPUs (Intel Xeon).", "Together these used 2.9 vCPU-hours."]}}